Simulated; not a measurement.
{"formula": "RbAuI2Br6", "space_group": "P-1", "property": "Mössbauer parameters", "of": {"nucleus": "197Au"}, "method": {"name": "r²SCAN+rVV10", "program": "dft", "known_error": "Those of linear gold(I) were 11 to 38% too small, and those of square-planar gold(III) up to 1.9 mm/s off, most of all where the measured one is near zero."}, "notes": ["Spin–orbit coupling is left out, which can move the gradients at and beside Au and I. In our tests it moved some heavy elements' by next to nothing, and Bi's in Bi₂Se₃ by over half."], "caution": "The crystal's structure or ground state is in some doubt; see the notes after the results.", "structure": {"cell": {"a": 6.002, "b": 7.127, "c": 9.732, "alpha": 108.4, "beta": 95.73, "gamma": 106.96}, "sites": [["Rb", "1a", 0, 0, 0], ["Au", "1g", 0, 0.5, 0.5], ["I", "2i", 0.3038, 0.7316, 0.1666], ["Br", "2i", 0.207, 0.8201, 0.4559], ["Br", "2i", 0.2292, 0.3016, 0.3623], ["Br", "2i", 0.3795, 0.6906, 0.8997]], "relaxed_in": "r²SCAN+rVV10", "starting_structure": "a calculated one from the Alexandria database"}, "values": {"sites": {"Au": {"isomer_shift_mm_per_s": null, "quadrupole_splitting_mm_per_s": -0.7, "Vzz_1e21_V_per_m2": -6.41, "asymmetry": 0.45, "Vzz_axis": "towards a neighbouring Br"}}}, "ground_state": {"method": "r²SCAN+rVV10", "program": "dft", "energy_above_hull_meV_per_atom": 55, "magnetic_order": "none"}, "notes_on_the_results": {"notes": ["The parameters are for atoms at rest. Velocities are for the γ ray of 77.3 keV. The splitting has the sign of eQVzz, for the ground level's tabulated quadrupole moment Q of +547 mb (Stone, IAEA, INDC(NDS)-0833, 2021).", "At Au the isomer shift comes out as +0.58 mm/s.", "By Löwdin's projections in the DFT code, Au's d orbitals hold 9.36 electrons, and dxy + dx²−y² − (dxz + dyz)/2 − dz² is +0.24, with z along the axis of Vzz. These counts move charge from anions to cations, so they compare only between sites with like neighbours, and to about 0.03 electron. A positive imbalance makes Vzz more positive, but uneven p orbitals, which aren't counted, often outweigh it.", "The isomer shift is against a source in Pt, from the density at the nucleus by a straight line that is fitted to the measured shifts of 12 sites. It misses those by nearly a fifth of their range, so the shift isn't given as a value.", "The remaining notes are on the crystal's structure and ground state.", "In our tests on compounds of Rh, Ir, Pd, Pt or Au with oxygen or a halogen, so narrow a gap in r²SCAN+rVV10 was typically 45 to 65% narrower than HSE06's, which may itself be too wide."]}, "run_times": {"this_property": ["r²SCAN+rVV10 single point with electric field gradients (10 atoms, 120 k-points): 25 s on 4 vCPUs (Intel Xeon).", "r²SCAN+rVV10 single point (10 atoms, 120 k-points): 28 s on 16 vCPUs (Intel Xeon).", "Together these used 9.1 vCPU-minutes."]}}